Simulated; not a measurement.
{"property": "energy of a planar fault", "host": "InP", "host_structure": "zinc-blende", "fault": "coherent twin boundary on (1 1 1)", "condition": "2×10²⁰ free electrons per cm³", "series": ["The coherent twin boundary on (1 1 1) in zinc-blende InP, by free carriers"], "definition": "The energy is the excess over the perfect crystal, for each unit of the fault's area. The twin is a rotated one, which keeps the crystal's polarity. The carriers have a uniform background of opposite charge in place of dopants, in the neutral crystal's lattice. The smearing weakens their binding, and a deep level can draw only on the carriers of this short cell.", "method": "r²SCAN, with plane waves and PAW, in a periodic cell of 40 atoms with no vacuum, and two boundaries in its 68 Å. The stacking defines the structure, so none was searched for. The atoms and the cell relaxed along the normal, keeping the threefold symmetry. The plane waves faded out smoothly about a cutoff of 360 eV, with Gaussian smearing of 0.1 eV, and energies are taken to zero width. It was relaxed on 12×12×1 k-points, and its energy is on 24×24×2. The DFT code's search for lower electronic states ran on each final structure, and included magnetic ones. HSE06, PBEsol and LDA repeated it as single points on r²SCAN's structures, at 300, 300 and 300 eV. The structures were scaled by 0.995 for PBEsol and 0.987 for LDA, which brings the pure host to that functional's own volume. HSE06 took the coarser mesh, and its energies add r²SCAN's change from that to the finer one. There is no spin–orbit coupling, and no vibration or temperature. Neighbours are listed out to 3.12 Å, or to 1.22 times the nearest one's distance if that is more.", "known_errors": "Against measured intrinsic, I2 and single Shockley faults in 20 semiconductors, the median error was 10% (6 mJ/m²) in r²SCAN, 11% in HSE06, 18% in PBEsol and 29% in LDA. r²SCAN missed by a factor of 1.7 to 4.6 in ZnO, where it was low, and in GaN, InN, BeO, ZnS and ZnSe, where it was high. Other stackings' energies weren't checked. Cells half as long again moved 14 faults' energies by 1.2 mJ/m² (0.5%) on average, and at most by 9 (2.5%). The effect of strain or of carriers hasn't been checked against measurements.", "fault_energy_mJ_per_m2": {"r2SCAN": 10.5, "HSE06": 9.2, "PBEsol": 10.0, "LDA": 11.3}, "agreement": "The methods agree on the sign. They span 2.1, or 20% of their mean size.", "at_the_fault_r2SCAN": {"energy_for_each_cell_of_the_plane_meV": 9.9, "area_of_that_cell_ang2": 15.11, "on_the_coarser_mesh_mJ_per_m2": 10.1, "expansion_along_the_normal_ang": 0.005, "layers_by_cubic_or_hexagonal_stacking": "ccccchccccccccchcccc", "nearest_inequivalent_atoms": [{"element": "In", "height_ang": -4.7, "stacking": "cubic", "neighbours_ang": "4 P at 2.557", "bader_charge_e": 0.97}, {"element": "P", "height_ang": -2.14, "stacking": "cubic", "neighbours_ang": "4 In at 2.558", "bader_charge_e": -0.98}, {"element": "In", "height_ang": -1.28, "stacking": "hexagonal", "neighbours_ang": "3 P at 2.559, 1 P at 2.565", "bader_charge_e": 0.97}, {"element": "P", "height_ang": 1.28, "stacking": "hexagonal", "neighbours_ang": "3 In at 2.557, 1 In at 2.565", "bader_charge_e": -0.98}, {"element": "In", "height_ang": 2.13, "stacking": "cubic", "neighbours_ang": "4 P at 2.557", "bader_charge_e": 0.98}, {"element": "P", "height_ang": 4.69, "stacking": "cubic", "neighbours_ang": "4 In at 2.558", "bader_charge_e": -0.98}]}, "perfect_crystal_r2SCAN": {"space_group": "F-43m (216)", "unstrained_cell_to_which_the_indices_refer": {"a_ang": 5.907, "b_ang": 5.907, "c_ang": 5.907, "alpha": 90.0, "beta": 90.0, "gamma": 90.0}, "bulk_modulus_at_fixed_shape_and_sites_GPa": 68, "unstrained_gap_eV": 1.03, "atoms": [{"element": "P", "neighbours_ang": "4 In at 2.558", "bader_charge_e": -0.98}, {"element": "In", "neighbours_ang": "4 P at 2.558", "bader_charge_e": 0.97}]}, "structure_r2SCAN": {"space_group": "P6_3mc (186)", "cell_ang": [[4.177, 0.0, 0.0], [2.088, 3.617, 0.0], [0.0, 0.0, 68.217]], "atoms_ang": ["In 0.000 0.000 -0.005", "P 0.000 0.000 2.553", "In 4.177 2.411 3.405", "P 4.177 2.411 5.963", "In 2.088 1.206 6.816", "P 2.088 1.206 9.373", "In 0.000 0.000 10.226", "P 0.000 0.000 12.784", "In 4.177 2.411 13.635", "P 4.177 2.411 16.192", "In 2.088 1.206 17.048", "P 2.088 1.206 19.613", "In 4.177 2.411 20.464", "P 4.177 2.411 23.021", "In 0.000 0.000 23.873", "P 0.000 0.000 26.431", "In 2.088 1.206 27.283", "P 2.088 1.206 29.841", "In 4.177 2.411 30.693", "P 4.177 2.411 33.251", "In 0.000 0.000 34.103", "P 0.000 0.000 36.661", "In 2.088 1.206 37.514", "P 2.088 1.206 40.072", "In 4.177 2.411 40.924", "P 4.177 2.411 43.482", "In 0.000 0.000 44.334", "P 0.000 0.000 46.892", "In 2.088 1.206 47.744", "P 2.088 1.206 50.301", "In 4.177 2.411 51.157", "P 4.177 2.411 53.722", "In 2.088 1.206 54.573", "P 2.088 1.206 57.129", "In 0.000 0.000 57.981", "P 0.000 0.000 60.539", "In 4.177 2.411 61.391", "P 4.177 2.411 63.949", "In 2.088 1.206 64.802", "P 2.088 1.206 67.359"]}, "notes_on_the_results": {"doubts": ["In HSE06 the DFT code warned of excitonic_instability. That is a numerical caution on a cell with little or no gap, and not a finding."]}, "run_times": ["r²SCAN relaxation of the perfect crystal, in the DFT code (2 atoms): 7 s on 8 vCPUs (AMD EPYC).", "r²SCAN relaxation of a fault, with single points of it and of the perfect crystal, in the DFT code, in which at least one calculation stopped for want of memory (40 atoms): 586 s on 16 vCPUs (AMD EPYC).", "HSE06 single points on r²SCAN's structures, in the DFT code (40 atoms): 1,218 s on 32 vCPUs (AMD EPYC 9755).", "PBEsol search for the perfect crystal's volume, in the DFT code (2 atoms): 4 s on 8 vCPUs (AMD EPYC).", "PBEsol single points on r²SCAN's structures, in the DFT code (40 atoms): 1,213 s on 32 vCPUs (Intel Xeon).", "LDA search for the perfect crystal's volume, in the DFT code (2 atoms): 4 s on 8 vCPUs (AMD EPYC).", "LDA single points on r²SCAN's structures, in the DFT code (40 atoms): 289 s on 32 vCPUs (AMD EPYC 9755)."]}